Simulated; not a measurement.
{"formula": "Mg2HfNb3N6", "space_group": "C2/m", "property": "optical response and colour of a metal", "method": {"name": "r²SCAN", "program": "dft", "known_error": "In our tests on 21 metals, its reflectance near 633 nm missed the measured one by 4 percentage points in the median, but by 19 to 28 in copper, TiN and AuAl₂, and in an earlier test by 38 in VN."}, "notes": ["The spectrum is that of independent particles, without local fields or spin–orbit coupling. The free electrons' damping isn't calculated, but taken as 0.1 eV. The transitions between bands are smeared by 0.1 eV, and their lifetimes, which would smooth peaks and dips, are left out.", "The lowest plasmon is taken as the first energy at which ε₁ rises through zero with an ε₂ under 2, or under 5 if that zero is sharp. The strongest peak of energy loss can lie far higher. Over 8 eV ε₁ often grazes zero, so the plasmon can be many eV wide, and another zero could have counted. Its energy hasn't been tested against measurement."], "structure": {"cell": {"a": 5.326, "b": 9.225, "c": 5.479, "beta": 108.42}, "sites": [["Mg", "4g", 0, 0.3349, 0], ["Hf", "2a", 0, 0, 0], ["Nb", "2d", 0, 0.5, 0.5], ["Nb", "4h", 0, 0.1827, 0.5], ["N", "4i", 0.2485, 0, 0.7398], ["N", "8j", 0.2478, 0.1679, 0.2418]], "relaxed_in": "r²SCAN", "starting_structure": "a calculated one from the Alexandria database"}, "values": {"unscreened_plasma_energy_of_free_electrons_eV": 3.42, "least_unscreened_plasma_energy_over_polarisations_eV": 2.33, "polarisation_of_plasmon_and_onset": "in the direction in which the crystal conducts best", "lowest_plasmon_eV": 15.75, "interband_onset_eV": null, "reflectance_percent": {"450 nm": 30, "550 nm": 44, "633 nm": 51, "650 nm": 52}, "permittivity_at_633_nm": {"ε1": -4.0, "ε2": 9.5}, "dip_in_reflectance": {"wavelength_nm": 430, "reflectance_percent": 29}, "interband_ε2": {"0.5 eV": 9.0, "0.75 eV": 33, "1 eV": 25, "1.25 eV": 22, "1.5 eV": 19, "2 eV": 8.4, "3 eV": 4.7, "5 eV": 4.1}, "plasmonic_quality_−ε1/ε2_at_633_nm": 0.43, "colour_CIELAB": {"L*": 73, "a*": 2, "b*": 17, "C*": 17}, "sunlight_absorbed_by_an_opaque_piece_percent": 52, "daylight_through_a_10_nm_film_percent": 50, "width_of_hyperbolic_range_eV": 0.57, "absorption_of_a_small_sphere_in_water_um2_per_um3": {"400 to 700 nm": 21, "700 to 1350 nm": 5.5}, "mean_interband_ε2_from_800_to_2500_nm": 23}, "ground_state": {"method": "r²SCAN", "program": "dft", "energy_above_hull_meV_per_atom": 86, "magnetic_order": "none"}, "notes_on_the_results": {"notes": ["A reflectance is a flat surface's at normal incidence, and the colour is that of its mirror reflection in daylight. They and ε are means over polarisations. The film is free-standing, and the sunlight is AM1.5G. The sphere is far smaller than the wavelength, and a value for a range is a mean over photon energy. The dip is the lowest clear local minimum from 390 to 750 nm, and its place is only rough.", "The crystal is so anisotropic that the film is calculated from the whole tensor of ε, and not from its mean. The film's value is the daylight that passes through flat grains which are much wider than the wavelength, averaged over all their orientations, for unpolarised light that falls face on. A single crystal 10 nm thick would pass 37 to 67%, depending on its orientation. A film whose grains are far smaller than its thickness would pass 49%, by Bruggeman's effective medium. We haven't tested either model of the grains against a measured film, and grains of a size between them can give a value outside both.", "The free electrons' plasma energy is 3.42 eV (4.3 nearly perpendicular to the bc plane, 3.3 along b and 2.3 at 6° from c). The plasmon is given for light polarised in the direction in which the crystal conducts best. That polarisation's ε₁ first rises through zero at 0.58 eV, but with an ε₂ of 26 that is too damped to count as a plasmon. The lowest zero that is sharp, or has little loss, is the plasmon at 15.75 eV.", "Up to 8 eV, the mean ε₂ of the transitions between bands has local peaks of 33 at 0.8 eV, 9.5 at 3.4 eV and 11 at 7.1 eV. For light polarised in the direction in which the crystal conducts best, the ε₂ of the transitions between bands is already over 1 at 0.3 eV, the lowest energy that is looked at, so no onset is given. A clear window, in which it stays under 1 just above the plasmon, is looked for only where the plasmon lies under 5 eV.", "At 633 nm, by axis, ε is −13 + 21i along b, −6.3 + 5.9i at 3° from a and 7.5 + 1.5i nearly perpendicular to the ab plane. Depending on the polarisation, the reflectance runs from 22 to 69%, a contrast of 46 points by the unrounded values.", "Between 0.5 and 5 eV, a small sphere of it in water absorbs with its most prominent peak at 4.16 eV, where its cross-section for each volume is 35 μm² per μm³ and ε is 2.1 + 4.2i for the polarisation that absorbs most. The sphere's plasmon needs ε₁ near −3.5 and a small ε₂.", "From 1.44 eV to 2.01 eV the crystal is hyperbolic: ε₁ is negative for one polarisation and positive for another, and in both larger in size than ε₂. The loss matters least at 1.72 eV, where ε is −11 + 9.1i at 3° from a and 5.9 + 2.1i nearly perpendicular to the ab plane. Its lower end is set by the positive ε₁, and just beyond it ε is 4.2 + 4.2i nearly perpendicular to the ab plane. Its upper end is set by the negative ε₁, and just beyond it ε is −5.3 + 5.4i at 3° from a."]}, "run_times": {"this_property": ["r²SCAN single point with independent-particle optics (12 atoms, 8×8×8 k-mesh, 121 bands, k·p interpolation between the k-points): 46 s on 16 vCPUs (AMD EPYC)."]}}